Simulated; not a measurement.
{"formula": "NaAsSe2", "space_group": "Pbca", "property": "the band gap in LAK, TASK, mTASK or HLE17, semilocal stand-ins for a hybrid", "method": {"name": "a meta-GGA made for gaps, starting from the crystal as relaxed in r²SCAN+rVV10", "program": "VASP 6.6.1", "settings": {"functional": "mTASK"}, "run_in": "mTASK", "in_general": "Each meta-GGA is self-consistent on the ground state's structure and magnetic order, without spin–orbit coupling. Against measured gaps, our mean signed errors for s–p semiconductors and for insulators over 4.5 eV were: TASK +0.1 and −0.5 eV, mTASK +0.4 and +0.5, LAK −0.2 and −2.4, HLE17 −0.3 and −1.7, and r²SCAN −0.6 and −2.5. All were low for oxides with empty d shells, and TASK averaged −0.7 in oxides and fluorides. VASP gives the levels, and our own scripts find the band edges. Any check in GPAW calls Libxc through a wrapper of our own for LAK and HLE17, and makes some of its PAW files afresh.", "caveats": ["Where Na or a heavier alkali is a main cation, and any other metal is Bi or of groups 1 and 2, mTASK can make a gap far too wide."]}, "notes": ["Where Na or a heavier alkali is a main cation, and any other metal is Bi or of groups 1 and 2, mTASK can make a gap far too wide. TASK gives CsK₂Sb 2.9 eV, and mTASK 3.4, for a measured 1.2 (as quoted by Aryal et al., 2025). In our 19 such crystals to which r²SCAN gives under 3.5 eV, TASK lay 1.1 eV over HSE06 on average, though HSE06 may itself be too low."], "values": {"band_gap_in_mTASK_in_eV": 1.82, "excess_of_the_least_direct_gap_over_the_band_gap_in_mTASK_in_eV": 0}, "structure": {"cell": {"a": 5.81, "b": 24.042, "c": 11.817}, "sites": [["Na", "8c", 0.2171, 0.2509, 0.1239], ["Na", "8c", 0.2384, 0.4985, 0.6248], ["As", "8c", 0.2083, 0.6089, 0.8548], ["As", "8c", 0.242, 0.142, 0.3547], ["Se", "8c", 0.1643, 0.1253, 0.1518], ["Se", "8c", 0.2168, 0.238, 0.3737], ["Se", "8c", 0.2147, 0.1249, 0.6517], ["Se", "8c", 0.2384, 0.513, 0.8745]], "relaxed_in": "r²SCAN+rVV10", "starting_structure": "a measured one from the Crystallography Open Database"}, "notes_on_the_results": {"notes": ["Band gap in mTASK, by VASP, on the structure that r²SCAN+rVV10 gave: 1.82 eV, direct, at Γ.", "Band gap in r²SCAN+rVV10 itself, by our DFT code in the ground state: 1.26 eV, direct, at Γ."]}, "run_times": {"this_calculation": ["VASP, mTASK ground state and band-edge search (64 atoms, 8 k-points): 82 min on 60 vCPUs (AMD EPYC)."]}}